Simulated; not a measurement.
{"series": "SiH2I2* → SiH2I* + I* on NiSi(111)", "what_changes": "the layer that covers the face", "about": "These values are gathered from the members' own records, and the series may have further members that aren't given here. A pair of members is compared in the methods that have both. The methods disagree on it if two put it in opposite orders, each by more than any stated margin, and it's otherwise too close to tell if one is within that margin. Signs are counted likewise. A percentage is null where the mean size is within the margin. Agreement between methods doesn't show that they're right.", "quantities": [{"quantity": "the top above the free molecule, in eV", "methods_and_checks": ["Plane-wave PAW DFT. rev-vdW-DF2 made the structures and vibrations, from starts that learned potentials proposed, and r²SCAN+rVV10, optB88-vdW and RPBE are single points on those structures. optB88-vdW is close kin to rev-vdW-DF2, so their agreement shows little. RPBE has no dispersion, so it binds large fragments too weakly, to the slab and to each other. A star marks what is adsorbed. Energies are electronic, with no zero-point energy unless they say so. PET-MAD ran with D3 dispersion. A covered cell keeps its whole layer, and no barrier to getting through that is counted. Against 15 barriers of small molecules on Ru, Rh, Ir and NiAl, derived from measurements (three are those of functionals that match molecular beams, one of them RPBE), the mean absolute error was 0.41 eV (46% of the mean size) in rev-vdW-DF2, 0.50 (55%) in r²SCAN+rVV10, 0.35 (39%) in optB88-vdW and 0.16 (18%) in RPBE. On average rev-vdW-DF2 put the 7 from the gas 0.56 eV (77%) too low, the 5 splittings on the surface 0.29 eV (31%) too low and the 3 recombinations 0.28 eV (22%) too high. In rev-vdW-DF2, 29 differences between them of over 0.2 eV (0.87 on average) were 58% off, and 86% had the right sign. So rev-vdW-DF2 missed our pass mark (0.2 eV and 25%, with differences under 50% off and 85% right in sign). RPBE met it. Trends between faces are barely tested. No measured case had a halogen, a precursor or a large ligand, or was on Mo or a silicide. That check is of clean faces. Among spectators only two values were checked, water's binding among O on Ru and CO's barrier to burning among O on Rh (with 0.44 of a layer, against the measured 0.5), and the mean absolute error was 0.18 eV (20% of the mean size) in rev-vdW-DF2, 0.33 (37%) in r²SCAN+rVV10, 0.18 (21%) in optB88-vdW and 0.27 (30%) in RPBE. These are too few for a pass."], "members": [{"member": "iPr-dad*, 1 in the cell, or 0.6 a nm² (iPr-dad is 1,4-diisopropyl-1,4-diazabutadiene, C8H16N2)", "note": "Its own record lists doubts.", "rev-vdW-DF2": -2.06, "r²SCAN+rVV10": -2.25, "optB88-vdW": -2.11}, {"member": "iPr-amd*, 2 in the cell, or 1.3 a nm² (iPr-amd is N,N'-diisopropylacetamidinate, C8H17N2)", "note": "The I–Si distance is already 3.30 Å in the minimum before this saddle, which is past what counts as a bond. Its own record lists doubts.", "r²SCAN+rVV10": -1.01, "optB88-vdW": -0.89, "RPBE": 1.47}, {"member": "CH2CHCH2*, 2 in the cell, or 1.7 a nm²", "note": "On the lowest proposed path DFT couldn't converge this step's saddle, so the barrier is only an estimate, which may be too high or too low. Its own record lists doubts.", "r²SCAN+rVV10": -0.87, "optB88-vdW": -0.74, "RPBE": 0.36}, {"member": "(Cp)*, 3 in the cell, or 1.9 a nm² (Cp is cyclopentadienyl, C5H5)", "note": "On the lowest proposed path DFT couldn't converge this step's saddle, so the barrier is only an estimate, which may be too high or too low. Its own record lists doubts.", "r²SCAN+rVV10": -1.05, "RPBE": 0.26}, {"member": "(EtCp)*, 3 in the cell, or 1.9 a nm² (EtCp is ethylcyclopentadienyl, C7H9)", "rev-vdW-DF2": -0.95, "r²SCAN+rVV10": -1.08, "optB88-vdW": -0.93, "RPBE": 0.39}, {"member": "Me-amd*, 3 in the cell, or 1.9 a nm² (Me-amd is N,N'-dimethylacetamidinate, C4H9N2)", "note": "Its own record lists doubts. ", "rev-vdW-DF2": -0.86, "r²SCAN+rVV10": -0.72, "optB88-vdW": -1.06, "RPBE": 0.43}, {"member": "acac*, 3 in the cell, or 1.9 a nm² (acac is acetylacetonate, C5H7O2)", "note": "In DFT a rough band between a minimum of the reactants and one of the products showed no saddle above both, so the top is the highest minimum on it. Its own record lists doubts.", "rev-vdW-DF2": -0.51, "r²SCAN+rVV10": -0.56, "optB88-vdW": -0.6, "RPBE": 0.74}, {"member": "dmap*, 3 in the cell, or 1.9 a nm² (dmap is 1-dimethylamino-2-propoxide, C5H12NO)", "note": "Its own record lists doubts. ", "r²SCAN+rVV10": -0.75, "optB88-vdW": -0.82, "RPBE": 0.45}, {"member": "PF3*, 3 in the cell, or 2.6 a nm²", "note": "Its own record lists doubts. ", "rev-vdW-DF2": 0.07, "r²SCAN+rVV10": 0.14, "optB88-vdW": -0.06, "RPBE": 1.31}, {"member": "Si*, 3 in the cell, or 2.6 a nm²", "note": "Its own record lists doubts.", "rev-vdW-DF2": -0.19, "r²SCAN+rVV10": -0.12, "optB88-vdW": -0.26, "RPBE": 0.73}, {"member": "I*, 6 in the cell, or 5.2 a nm²", "note": "Its own record lists doubts.", "rev-vdW-DF2": 1.07, "r²SCAN+rVV10": 1.25, "optB88-vdW": 1.11, "RPBE": 2.67}, {"member": "CO*, 10 in the cell, or 8.6 a nm²", "note": "Its own record lists doubts. ", "rev-vdW-DF2": 1.56, "r²SCAN+rVV10": 2.0, "optB88-vdW": 1.47, "RPBE": 3.06}]}]}